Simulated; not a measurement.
{"formula": "CaC2", "space_group": "I4/mmm", "property": "relaxed structure and ground state", "method": {"name": "optB86b-vdW", "program": "VASP 6.6.1", "in_general": "The crystal is relaxed with density functional theory in VASP, a plane-wave PAW code, using optB86b-vdW, a nonlocal van der Waals functional, with spin. DFT starts from a learned potential's guess (PET-MAD or PET-OMat) where that lies near the starting structure, and from the starting structure too where the guess goes far. A few collinear magnetic orders are tried wherever a moment survives, and the relaxation keeps the starting symmetry unless such an order lowers it. All this is at 0 K, for perfectly ordered crystals, without zero-point energy, spin–orbit coupling or a Hubbard U. VASP gives the energies, forces and stresses, and our own optimiser moves the atoms and the cell, with the stress corrected for the finite cutoff."}, "values": {"volume_Å3_per_atom": 15.61, "density_g_per_cm3": 2.27, "formation_energy_eV_per_atom": -0.088, "band_gap_eV": 1.24, "least_direct_gap_eV": 2.31, "magnetic_order": "none"}, "structure": {"cell": {"a": 3.835, "c": 6.367}, "sites": [["Ca", "2a", 0, 0, 0], ["C", "4e", 0, 0, 0.401]], "relaxed_in": "optB86b-vdW", "starting_structure": "a calculated one from the Materials Project", "before_relaxation": {"space_group": "I4/mmm", "cell": {"a": 3.869, "c": 6.404}, "sites": [["Ca", "2a", 0, 0, 0], ["C", "4e", 0, 0, 0.4021]]}}, "notes_on_the_results": {"notes": ["Relaxed CaC₂: space group I4/mmm, 3 atoms in the primitive cell, 15.61 Å³ per atom, 2.27 g/cm³", "Neighbours: Ca has 10 C (2 at 2.55 and 8 at 2.78 Å). C has 1 C at 1.26 Å and 5 Ca (1 at 2.55 and 4 at 2.78 Å). The shortest Ca–Ca distance is 3.84 Å.", "Formation energy: −0.088 eV per atom, from fcc Ca (space group Fm-3m) and graphite (space group P6_3/mmc).", "Magnetism: no moments survive from a start with parallel spins.", "Band gap (optB86b-vdW): 1.24 eV, indirect, from a point near k = (0, 0, 0.92) to the zone-boundary point k = (0.5, 0.5, 0). The least direct gap is 2.31 eV, at the zone-boundary point k = (0.5, 0.5, 0). Here k is in the reciprocal axes of the conventional cell."]}, "run_times": {"this_calculation": ["VASP, optB86b-vdW single point, 2 runs (3 atoms): 16 s (432 k-points) and 22 s (5×5×5 k-mesh, spin-polarised, light settings) on 16 vCPUs.", "The learned potential PET-OMat, finite-difference Hessian to precondition DFT's relaxation (3 atoms): 13 s on 4 vCPUs (AMD EPYC).", "VASP, optB86b-vdW relaxation (3 atoms, 5×5×5 k-mesh, 4 steps): 32 s on 16 vCPUs (Intel Xeon).", "VASP, optB86b-vdW single point with band energies (3 atoms, 200 k-points, bands at 121 k-points): 25 s on 16 vCPUs (AMD EPYC).", "Together these used 26 vCPU-minutes."]}}